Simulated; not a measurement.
{"formula": "CsScSnI6", "space_group": "P312", "property": "refractive index and optical absorption", "method": {"name": "r²SCAN+rVV10 by independent particles, moved to HSE06's gap, without excitons, local fields, phonons or spin–orbit coupling", "program": "dft", "known_error": "In our tests on 54 crystals with direct gaps over 1.2 eV, it missed the refractive index measured below the gap by 3% on average, while Abbe numbers were about a quarter too high, and absorption near the edge was often only half the measured."}, "notes": ["If p, d or f levels of I form a band edge, spin–orbit coupling mixes them, which can brighten a weak or forbidden transition, though not one that parity forbids, and can shrink the spread between polarisations.", "The onsets share the error of HSE06's gap. In our tests on 31 oxides and halides of Zn, Cd, Ga, In, Ge, Sn or Sb, HSE06's gap was nearly always narrower than the measured one, by 0.55 eV on average.", "Coordinates of k are in the reciprocal axes of the conventional cell.", "The remaining notes are on the crystal's structure and ground state.", "The gap of a halide in r²SCAN+rVV10 is typically 25 to 35% too narrow, by our tests.", "With spin–orbit coupling a gap in r²SCAN+rVV10 is usually too narrow, so it needn't be nearer the real one than the gap without."], "caution": "Some of these results are doubtful; see the notes after them.", "values": {"refractive_index_at_long_wavelengths": 2.08, "electronic_permittivity": 4.33, "refractive_index_at_589_nm": 2.24, "refractive_index_at_589_nm_by_polarisation": {"across c": 2.31, "along c": 2.1}, "birefringence_at_long_wavelengths": 0.117, "birefringence_at_589_nm": 0.212, "abbe_number": 6.3, "onset_of_direct_absorption_at_1_per_μm_eV": 3.0, "onset_above_band_gap_eV": 0.01, "onset_of_direct_absorption_at_10_per_μm_eV": 3.0, "direct_absorption_at_589_nm_per_μm": 0, "efficiency_of_an_ideal_solar_cell_0.5_μm_thick_by_direct_absorption_percent": 2.9}, "structure": {"cell": {"a": 7.814, "c": 8.285}, "sites": [["Cs", "1a", 0, 0, 0], ["Sc", "1d", "1/3", "2/3", 0.5], ["Sn", "1f", "2/3", "1/3", 0.5], ["I", "6l", 0.0246, 0.3781, 0.294]], "relaxed_in": "r²SCAN+rVV10", "starting_structure": "a calculated one from the Alexandria database"}, "ground_state": {"method": "r²SCAN+rVV10", "program": "dft", "energy_above_hull_meV_per_atom": 57, "magnetic_order": "none"}, "notes_on_the_results": {"notes": ["Every transition is moved up by 0.71 eV, which makes the least direct gap 3.00 eV, as in HSE06. That is also its band gap, to within 0.02 eV.", "The transition across r²SCAN+rVV10's least direct gap, at a point near k = (0.38, −0.19, 0.33), is weak: its Kane energy 2|p|²/m is 0.62 eV, as a mean over polarisations (0.93 across c and 0.00 along c). The first transition at that point whose mean Kane energy is 1 eV or more lies 1.27 eV higher. But absorption is strong just above that gap, so the transition across the least direct gap doesn't describe the edge.", "Some polarisation reaches 1 per μm at 3.00 eV, but from 3.33 to 3.77 eV none does, and only at 3.79 eV do they all. By axis, it is first reached at 3.00 eV across c and 3.78 eV along c. In between, the strongest absorption falls back to 0.00 per μm, at 3.56 eV.", "Up to 10 eV, the mean ε₂, smoothed by 0.1 eV, has peaks of 5.9 at 3.1 eV, 6.6 at 4.6 eV, 6.1 at 6.0 eV and 4.2 at 9.2 eV.", "Sunlight (AM1.5G) offers 1.9 mA/cm² above the band gap of 2.99 eV, of which a film 500 nm thick on a mirror, with no reflection at its front, absorbs 1.2. With only the radiative loss of a perfect absorber with that gap, a film's efficiency would be 2.9%.", "Spin–orbit coupling, which is left out, narrows the least direct gap by 0.17 eV, and may move the onsets by as much.", "A weaker band lies below the main absorption, and the onset at 1 per μm may be either's."]}, "run_times": {"this_property": ["HSE06 single point with band energies (9 atoms, 3×3×3 k-mesh, bands at 7 k-points): 51 s on 16 vCPUs (Intel Xeon).", "r²SCAN+rVV10 single point with independent-particle optics (9 atoms, 4×4×4 k-mesh, 145 bands, k·p interpolation between the k-points): 38 s on 4 vCPUs (AMD EPYC).", "r²SCAN+rVV10 single point with independent-particle optics (9 atoms, 4×4×4 k-mesh, 1 k-point for the optics, 28 empty bands): 26 s on 4 vCPUs (AMD EPYC).", "Together these used 18 vCPU-minutes."]}}